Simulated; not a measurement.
{"formula": "Ce2CuIn8", "space_group": "P4/mmm", "property": "relaxed structure and formation energy", "method": {"name": "r²SCAN", "program": "dft", "known_error": "On alloys and other crystals with few anions or none in our tests, it missed measured formation enthalpies by 0.05 eV per atom and volumes by 1.5% on average."}, "notes": ["A learned potential took the relaxation's first steps, and DFT finished it. No distortion of lower symmetry was looked for, except any that an order of spins or orbitals brings, so the crystal may be unstable against one.", "The hull is built from a list of measured and predicted phases of these elements, in the same method. Most of those were relaxed by a learned potential and then loosely by DFT, which in a few left the potential's cell as it was.", "In our tests the cohesive energies of 22 transition metals missed by 0.4 eV per atom on average, and a compound carries its elements' errors in proportion.", "The states at the Fermi level are averaged over about 0.1 eV.", "A label such as In1 counts that element's sites, in the structure's order.", "The formation energy is relative to fcc Ce, fcc Cu and tetragonal In.", "Our list of phases has no other structure of this formula, so none was compared.", "r²SCAN leaves the 4f electron of trivalent Ce at the Fermi level, which can make an insulator a metal. A partly filled 4f shell has several states in r²SCAN, and a calculation can end in one that is up to 0.1 eV per atom above the lowest.", "r²SCAN can give a metal moments that are too large, or that the real one lacks, and can choose the wrong order.", "The moment on Ce is the spin alone, without the orbital moment, which opposes the spin and is usually larger."], "caution": "Some of these results are doubtful; see the notes after them.", "values": {"formation_energy_eV_per_atom": -0.421, "energy_above_hull_meV_per_atom": 2, "cohesive_energy_eV_per_atom": 3.24, "band_gap_eV": 0.0, "states_at_fermi_level_per_eV_per_atom": 0.53, "unenhanced_sommerfeld_coefficient_mJ_per_K2_per_mol_of_atoms": 1.24, "density_g_per_cm3": 7.71, "volume_Å3_per_atom": 24.73, "magnetic_order": "antiferromagnetic", "kind_of_order_is_decided_in_this_method": true, "net_moment_μB_per_formula_unit": 0.0, "dimensions_of_bonding": 3, "is_polar": false, "nearest_neighbours_Å": {"Cu–In": 2.79, "In–In": 2.96, "Ce–In": 3.28}, "neighbours": {"Ce": "12 In (4 at 3.28, 4 at 3.32 and 4 at 3.34 Å)", "Cu": "8 In at 2.79 Å [cube]", "In1": "4 Ce at 3.32 Å and 8 In at 3.34 Å [cuboctahedron]", "In2": "8 In (4 at 3.25 and 4 at 3.34 Å) and 4 Ce at 3.34 Å [cuboctahedron]", "In3": "2 Cu at 2.79 Å, 7 In (1 at 2.96, 2 at 3.25 and 4 at 3.34 Å) and 2 Ce at 3.28 Å"}, "shortest_distances_of_other_pairs_Å": {"Ce–Cu": 3.75}, "lowest_mixture_of_other_formulas": [{"formula": "Ce3CuIn11", "space_group": "P4/mmm", "share_of_atoms": 0.909, "formation_energy_eV_per_atom": -0.457, "structure_is_by_analogy": true}, {"formula": "CuIn2", "space_group": "Fm-3m", "share_of_atoms": 0.091, "formation_energy_eV_per_atom": -0.078, "structure_is_by_analogy": true}], "energy_above_that_mixture_meV_per_atom": 2}, "structure": {"cell": {"a": 4.73, "c": 12.162}, "sites": [["Ce", "2g", 0, 0, 0.3082], ["Cu", "1a", 0, 0, 0], ["In", "2e", 0, 0.5, 0.5], ["In", "2h", 0.5, 0.5, 0.3055], ["In", "4i", 0, 0.5, 0.1218]], "relaxed_in": "r²SCAN", "before_relaxation": {"source": "a calculated one from the Open Quantum Materials Database", "space_group": "P4/mmm", "cell": {"a": 4.785, "c": 12.378}, "sites": [["Ce", "2g", 0, 0, 0.3092], ["Cu", "1a", 0, 0, 0], ["In", "2e", 0, 0.5, 0.5], ["In", "2h", 0.5, 0.5, 0.3088], ["In", "4i", 0, 0.5, 0.1212]]}}, "notes_on_the_results": {"notes": ["One compound that might be among its lowest competing phases, Ce₅Cu₂In₁₉ (structure by analogy, space group P4/mmm, with 26 atoms in its primitive cell), went uncalculated, so the energy above the hull may be too low.", "The relaxed crystal is itself among the listed phases, one from OQMD."]}, "run_times": {"relaxation_and_ground_state": ["The learned potential PET-MAD, first guess at the structure, which DFT may not use (11 atoms): 11 s on 4 vCPUs (AMD EPYC).", "r²SCAN single point, 7 runs (11 atoms): from 54 s (32 k-points, spin-polarised) to 4.8 min (196 k-points, spin-polarised, light settings) on 4 vCPUs (Intel Xeon), summing to 15 min.", "r²SCAN single point, 13 runs (spin-polarised): from 30 s (22 atoms, 98 k-points, light settings) to 3.0 min (22 atoms, 100 k-points, light settings) on 16 vCPUs, summing to 26 min.", "r²SCAN relaxation, 2 runs (11 atoms, spin-polarised, 6 steps): 2.5 min (144 k-points) and 3.2 min (324 k-points) on 16 vCPUs (AMD EPYC).", "r²SCAN single point with band energies (22 atoms, 192 k-points, bands at 63 k-points, spin-polarised): 2.9 min on 16 vCPUs (AMD EPYC).", "Together these used 10 vCPU-hours."]}}